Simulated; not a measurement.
{"formula": "SrSn2S4", "space_group": "Pnma", "property": "band gap", "method": {"name": "HSE06, without phonons or spin–orbit coupling, but for the values that name the coupling", "program": "dft", "known_error": "In our tests on 150 semiconductors to which it gave 1 to 4 eV, HSE06 missed the measured gap by 0.3 eV on average, and was up to about 1 eV too narrow in ionic ones."}, "notes": ["HSE06's band edges were sought on its k-mesh, at points where the ground state's bands lie at or near their edges, and where its own levels pointed to a narrower gap. So a place that symmetry doesn't fix is usually taken from those bands, and is only rough.", "The change that spin–orbit coupling makes to the gap is from HSE06 made self-consistent with it.", "Coordinates of k are in the reciprocal axes of the conventional cell."], "values": {"band_gap_eV": 2.06, "gap_type": "indirect", "valence_top_at": "Γ", "conduction_bottom_at": "near k = (0.11, 0, 0.28)", "least_direct_gap_eV": 2.23, "least_direct_gap_at": "near k = (0.2, 0, 0.24)", "band_gap_with_spin_orbit_eV": 2.05, "least_direct_gap_with_spin_orbit_eV": 2.22}, "structure": {"cell": {"a": 14.498, "b": 8.43, "c": 6.68}, "sites": [["Sr", "4c", 0.2281, 0.25, 0.4845], ["Sn", "4a", 0, 0, 0], ["Sn", "4c", 0.41, 0.25, 0.9112], ["S", "4c", 0.0621, 0.25, 0.7359], ["S", "4c", 0.4101, 0.25, 0.267], ["S", "8d", 0.1644, 0.5283, 0.2504]], "relaxed_in": "r²SCAN+rVV10", "starting_structure": "a calculated one from the Alexandria database"}, "ground_state": {"method": "r²SCAN+rVV10", "program": "dft", "energy_above_hull_meV_per_atom": 83, "band_gap_eV": 1.53, "band_gap_with_spin_orbit_eV": 1.53, "magnetic_order": "none"}, "notes_on_the_results": {"notes": ["At their nearest, the two edges' k-points lie 0.27 Å⁻¹ apart."]}, "run_times": {"this_property": ["HSE06 single point with band energies, 2 runs (28 atoms): 18 s (6 k-points, bands at 2 k-points) and 45 s (12 k-points, bands at 9 k-points) on 32 vCPUs (AMD EPYC).", "HSE06+SOC single point with band energies (28 atoms, 6 k-points, bands at 2 k-points): 96 s on 32 vCPUs (AMD EPYC).", "Together these used 85 vCPU-minutes."]}}